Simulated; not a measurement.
{"formula": "CaAgBi", "space_group": "P6_3mc", "property": "second-order optical susceptibility", "method": {"name": "r²SCAN perturbation theory to third order, for the electrons at low frequency with the ions held, on the structure from r²SCAN+rVV10", "program": "The DFT code, with our own scripts for the figures over directions", "known_error": "The error of these figures isn't known, since our tests against measurement counted no such run."}, "notes": ["The response has local fields but no excitons, and keeps r²SCAN's own gap, which is about 0.1 eV on its k-mesh, though a mesh can miss the band edges."], "caution": "Some of these results are doubtful; see the notes after them.", "structure": {"cell": {"a": 4.826, "c": 7.761}, "sites": [["Ca", "2a", 0, 0, 0], ["Ag", "2b", "1/3", "2/3", 0.1828], ["Bi", "2b", "1/3", "2/3", 0.7842]], "relaxed_in": "r²SCAN+rVV10", "starting_structure": "a calculated one from the Materials Project"}, "values": {"powder_d_pm_per_V": null, "largest_d_with_pump_and_harmonic_polarised_alike_pm_per_V": null}, "ground_state": {"method": "r²SCAN+rVV10", "program": "dft", "energy_above_hull_meV_per_atom": 0, "magnetic_order": "none"}, "notes_on_the_results": {"notes": ["This run failed a check, so its figures are only in these notes, as calculated, and aren't given as values. In r²SCAN+rVV10 the gap is only 0.09 eV, under our limit of 0.3 eV, below which a response of third order may be far off. In r²SCAN+rVV10 the least direct gap is only 0.12 eV, under our limit of 0.7 eV, below which a response of third order depends strongly on the gap, and may not be converged.", "d = χ⁽²⁾/2 in pm/V, with x along a and z along c: d₃₃ = −19223, d₃₁ = −9672, and symmetry gives the rest.", "Kurtz and Perry's root mean square over orientations, as for a powder, is 14244 pm/V. With the pump and its harmonic polarised alike, d reaches 19224 pm/V, along c.", "The electrons' refractive index at low frequency is 4.756 for light polarised across c and 4.833 along it. Miller's ratio, the powder's d over the cube of the mean susceptibility of 21.9, is 1.363 pm/V. The run bounds its own numerical error at 4.14 pm/V in an entry of d.", "Spin–orbit coupling, which this response leaves out, closes the crystal's calculated gap, and if it closes the real one these values don't hold.", "The remaining notes are on the crystal's structure and ground state.", "In r²SCAN+rVV10, a gap as narrow as this crystal's is often half the real one, or less."]}, "run_times": {"this_property": ["r²SCAN DFPT Raman tensors and χ⁽²⁾ with their ground state (6 atoms, 75 k-points, 600-point k-mesh for the density and further k-points of its own for the field's response): 7.2 min on 16 vCPUs (AMD EPYC)."]}}